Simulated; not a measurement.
{"formula": "Na3B6O10Br", "space_group": "Pnma", "property": "relaxed structure and formation energy", "method": {"name": "r²SCAN", "program": "dft", "known_error": "On oxides and halides in our tests, it missed measured formation enthalpies by 0.07 eV per atom and volumes by 1% on average. Its competing phases and elements may have used any of our builds. Put on one zero, their energies agreed within 0.13 meV per atom in nine of ten, but about one magnetic run in fifty ended in another state."}, "notes": ["A learned potential took the relaxation's first steps, and DFT finished it. No distortion of lower symmetry was looked for, except any that an order of spins or orbitals brings, so the crystal may be unstable against one.", "The hull is built from a list of measured and predicted phases of these elements, in the same method. Most of those were relaxed by a learned potential and then loosely by DFT, which in a few left the potential's cell as it was.", "A label such as Na1 counts that element's sites, in the structure's order.", "Our list of phases has no other structure of this formula, so none was compared.", "The gap in r²SCAN is typically 20 to 30% too narrow, by our tests."], "caution": "Some of these results are doubtful; see the notes after them.", "values": {"formation_energy_eV_per_atom": -2.488, "energy_above_hull_meV_per_atom": 0, "cohesive_energy_eV_per_atom": 5.99, "band_gap_eV": 5.43, "gap_is_direct": true, "least_direct_gap_eV": 5.43, "density_g_per_cm3": 2.62, "volume_Å3_per_atom": 11.86, "magnetic_order": "none", "dimensions_of_bonding": 3, "is_polar": false, "nearest_neighbours_Å": {"B–O": 1.36, "Na–O": 2.33, "Na–Br": 2.97}, "neighbours": {"Na1": "4 O (2 at 2.37 and 2 at 2.56 Å) and 2 Br at 2.97 Å", "Na2": "6 O (2 at 2.33, 2 at 2.47 and 2 at 2.83 Å) and 2 Br at 3.33 Å", "Na3": "5 O (2 at 2.40, 2 at 2.59 and 1 at 2.62 Å), 2 Br at 3.07 and 3.75 Å and 2 Na at 3.56 Å [3 more O at 3.35 to 3.37 Å]", "B1 and B4": "3 O at 1.36 to 1.37 Å", "B2 and B3": "4 O at 1.44 to 1.51 Å", "O1 and O4": "2 B at 1.36 to 1.46 Å (122 to 123° apart) and 1 Na at 2.47 to 2.62 Å", "O2": "3 B at 1.51 Å", "O3 and O5": "2 B at 1.37 to 1.47 Å (121 to 124° apart) and 2 Na at 2.33 to 2.59 Å", "O6": "2 B at 1.36 and 1.44 Å (133° apart) and 2 Na at 2.40 and 2.83 Å", "Br": "6 Na (5 at 2.97 to 3.33 and 1 at 3.75 Å)"}, "shortest_distances_of_other_pairs_Å": {"Na–B": 2.91}, "lowest_mixture_of_other_formulas": [{"formula": "Na2B8O13", "space_group": "P2_1/c", "share_of_atoms": 0.46, "formation_energy_eV_per_atom": -2.567, "structure_is_from": "the Materials Project"}, {"formula": "Na3B7O12", "space_group": "P-1", "share_of_atoms": 0.44, "formation_energy_eV_per_atom": -2.548, "structure_is_from": "the Materials Project"}, {"formula": "NaBr", "space_group": "Fm-3m", "share_of_atoms": 0.1, "formation_energy_eV_per_atom": -1.807, "structure_is_from": "the Materials Project"}], "energy_above_that_mixture_meV_per_atom": -5}, "structure": {"cell": {"a": 12.805, "b": 9.895, "c": 7.492}, "sites": [["Na", "4a", 0, 0, 0], ["Na", "4b", 0, 0, 0.5], ["Na", "4c", 0.1918, 0.25, 0.0957], ["B", "4c", 0.0064, 0.25, 0.7554], ["B", "4c", 0.182, 0.25, 0.619], ["B", "8d", 0.1607, 0.6186, 0.2491], ["B", "8d", 0.2274, 0.0188, 0.5167], ["O", "4c", 0.1124, 0.25, 0.774], ["O", "4c", 0.2942, 0.25, 0.6817], ["O", "8d", 0.0464, 0.6298, 0.253], ["O", "8d", 0.1646, 0.1296, 0.5108], ["O", "8d", 0.1858, 0.5112, 0.1238], ["O", "8d", 0.2034, 0.5956, 0.4246], ["Br", "4c", 0.4619, 0.25, 0.2894]], "relaxed_in": "r²SCAN", "before_relaxation": {"source": "a calculated one from the Materials Project", "space_group": "Pnma", "cell": {"a": 12.879, "b": 9.992, "c": 7.58}, "sites": [["Na", "4a", 0, 0, 0], ["Na", "4b", 0, 0, 0.5], ["Na", "4c", 0.2033, 0.25, 0.1473], ["B", "4c", 0.0049, 0.25, 0.7427], ["B", "4c", 0.1838, 0.25, 0.6051], ["B", "8d", 0.1629, 0.6193, 0.2508], ["B", "8d", 0.2306, 0.0178, 0.5121], ["O", "4c", 0.1105, 0.25, 0.7515], ["O", "4c", 0.2941, 0.25, 0.6788], ["O", "8d", 0.0483, 0.6298, 0.2591], ["O", "8d", 0.1705, 0.1304, 0.4934], ["O", "8d", 0.1865, 0.5107, 0.1275], ["O", "8d", 0.2081, 0.5982, 0.4243], ["Br", "4c", 0.4562, 0.25, 0.2879]]}}, "notes_on_the_results": {"notes": ["The crystal's relaxation moved far from the starting structure.", "Through its 4 O and 2 Br, Na1 shares edges with 4 Na and 2 B, and corners with 6 Na (Na–Br–Na 111 to 160°) and 4 B. Through its 6 O and 2 Br, Na2 shares edges with 4 Na and 4 B, and corners with 6 Na and 4 B. Through its 5 O and 2 Br, Na3 shares edges with 4 Na and 2 B, and corners with 6 Na and 6 B. Through its 3 to 4 O, each B shares edges with 0 to 2 Na, and corners with 1 to 5 Na and 3 to 5 B (B–O–B 118 to 133°).", "The formation energy is relative to bcc Na, α-rhombohedral B, O₂ molecules and solid Br₂.", "The relaxed crystal is itself among the listed phases, one from the Materials Project, and the Materials Project or the COD lists a sample in its space group.", "No moments survive from a start with parallel spins.", "The band gap is direct, at Γ."]}, "run_times": {"relaxation_and_ground_state": ["The learned potential PET-MAD, first guess at the structure, which DFT may not use (80 atoms): 28 s on 4 vCPUs (AMD EPYC).", "r²SCAN single point, 2 runs (80 atoms): 17 s (12 k-points, spin-polarised) and 27 s (54 k-points) on 16 vCPUs (AMD EPYC).", "r²SCAN relaxation (80 atoms, 12 k-points, 11 steps): 40 s on 16 vCPUs (AMD EPYC).", "r²SCAN single point with band energies, 2 runs (80 atoms, 12 k-points): 13 s (bands at 4 k-points) and 36 s (bands at 47 k-points) on 16 vCPUs (AMD EPYC).", "Together these used 37 vCPU-minutes."]}}